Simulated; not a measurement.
{"formula": "BaZrO3", "space_group": "Pm-3m", "property": "the band gap in LAK, TASK, mTASK or HLE17, semilocal stand-ins for a hybrid", "method": {"name": "a meta-GGA made for gaps, starting from the crystal as relaxed in r²SCAN", "program": "VASP 6.6.1", "settings": {"functional": "TASK"}, "run_in": "TASK", "in_general": "Each meta-GGA is self-consistent on the ground state's structure and magnetic order, without spin–orbit coupling. In our tests against measured gaps, mean errors for s–p semiconductors and wide-gap insulators were: TASK +0.1 and −0.5 eV, mTASK +0.4 and +0.5, LAK −0.2 and −2.4, HLE17 −0.3 and −1.7, and r²SCAN −0.6 and −2.5. All were low for oxides with empty d shells, and TASK averaged −0.7 in oxides and fluorides. VASP gives the levels, and our own scripts find the band edges. Any check in GPAW calls Libxc through a wrapper of our own for LAK and HLE17, and makes some of its PAW files afresh."}, "structure": {"cell": {"a": 4.205}, "sites": [["Ba", "1a", 0, 0, 0], ["Zr", "1b", 0.5, 0.5, 0.5], ["O", "3c", 0, 0.5, 0.5]], "relaxed_in": "r²SCAN", "starting_structure": "a measured one from the Crystallography Open Database"}, "values": {"band_gap_in_TASK_in_eV": 4.45, "excess_of_the_least_direct_gap_over_the_band_gap_in_TASK_in_eV": 0.2}, "notes_on_the_results": {"notes": ["Band gap in TASK, by VASP, on the structure that r²SCAN gave: 4.45 eV, indirect, from R to Γ. The least direct gap is 4.65 eV, at Γ.", "Band gap in r²SCAN itself, by our DFT code in the ground state: 3.73 eV, indirect, from R to Γ."]}, "run_times": {"this_calculation": ["VASP, TASK ground state and band-edge search (5 atoms, 128 k-points): 46 s on 16 vCPUs (AMD EPYC)."]}}